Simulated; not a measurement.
{"material": "amorphous AlNbO₄ on 4H-SiC", "family": "amorphous insulators on GaN and silicon carbide", "design": {"channel": "4H-SiC", "host": "Nb", "guest": "Al", "share": 0.5, "nitrogen": 0}, "what": "one periodic stack of amorphous AlNbO₄ and 4H-SiC(0001), with two interfaces", "formula": "Al17Nb17C120H24O80Si120", "method": "Quenched from the melt with the learned potential PET-MAD, and partly relaxed in r²SCAN with the channel's inner planes held. The barriers use this stack's line-up, HSE06 edges for the channel, and dielectric-dependent PBE0 edges for the vibrating glass. The channel is two mirrored halves, whose backs are capped with hydrogen and face each other across a gap.", "check_against_measurements": {"summary": "Barriers for holes were compared with 18 photoemission values from three groups, mostly of simple oxides on GaN. A change of insulator within one group's values was 0.63 eV off, against 1.03 eV for predicting no change, but among the metal oxides alone it was hardly better than predicting no change. Barriers for electrons failed the same check (1.6 eV off, no better than no change), and oxynitrides, the interface's own dipole and the other properties are unchecked.", "properties": {"barrier for holes": {"bar": "missed, with an error in a change of 0.63 eV, where 0.5 was allowed and predicting no change gives 1.03", "least_change_taken_as_resolved": "0.65 eV"}}, "failed": {"barrier for electrons": "an error in a change of 1.63 eV, against a bar of 0.50 and 1.60 for predicting no change"}}, "known_limit": "Against 12 measured cases on GaN and SiC, ten of this method's conduction edges were within about 0.8 eV, as often high as low. MgO's was about 3 eV too low, and that of an oxide of Al and Ti 1.5 eV too high. So a change in the barrier for electrons between insulators was no better than predicting none.", "caveats": ["By our own rule, a cell is partly crystallised if its cations' strongest Bragg peak is over half a perfect crystal's. Glassy ones have 0.15 to 0.4 of it, and some lie between.", "The hybrid's gaps of these glasses can miss those of real films by about 2 eV either way. Silica's is 9.9 eV against a measured 8.9 (Afanas'ev and Stesmans, 2000), and MgO's barriers on GaN are 2.3 eV for holes and 0.1 for electrons, against a measured 1.2 and 2.8 (Supardan and colleagues, 2019)."], "against_photoemission": "This very pair wasn't compared. In the check's Al₂O₃ on 4H-SiC, the insulator's conduction edge over the channel's valence edge is 0.82 eV below one group's measured value, and the barrier for holes is 0.71 eV above one group's measured value. In the check's Al₂Hf₂O₇ on 4H-SiC, the insulator's conduction edge over the channel's valence edge is 0.24 eV below one group's measured value, and the barrier for holes is 1.01 eV above one group's measured value. This design may miss by another amount.", "quench_ps": 13.8, "partly_crystallised": false, "strongest_bragg_peak_of_the_cations": 0.427, "barriers_ev": {"electrons": 0.583, "holes": 2.15}, "r2scan_gap_at_one_k_point_ev": 1.657, "largest_force_left_ev_angstrom": 0.054, "structure_from_learned_potential": {"lattice_angstrom": [[9.228, 5.328, 0.0], [-9.228, 5.328, 0.0], [0.0, 0.0, 45.548]], "sites_fractional": [["Si", 0.9986, 0.4964, 0.6037], ["Si", 0.1617, 0.8345, 0.6013], ["Si", 0.9953, 0.0031, 0.6026], ["Si", 0.1658, 0.3368, 0.6022], ["Si", 0.331, 0.6697, 0.6004], ["Si", 0.3314, 0.1714, 0.6018], ["Si", 0.4985, 0.5024, 0.6009], ["Si", 0.6636, 0.8342, 0.6008], ["Si", 0.4966, 0.9995, 0.6012], ["Si", 0.663, 0.333, 0.6006], ["Si", 0.8306, 0.67, 0.602], ["Si", 0.8294, 0.1654, 0.6013], ["C", 0.1621, 0.6669, 0.5882], ["C", 0.3305, 0.002, 0.5885], ["C", 0.1633, 0.1676, 0.5885], ["C", 0.3325, 0.5026, 0.5876], ["C", 0.4985, 0.8352, 0.5869], ["C", 0.4981, 0.3357, 0.5873], ["C", 0.6647, 0.668, 0.5875], ["C", 0.8306, 0.0005, 0.5877], ["C", 0.6639, 0.1664, 0.5876], ["C", 0.8327, 0.5021, 0.5894], ["C", 0.9965, 0.8365, 0.588], ["C", 0.9966, 0.3315, 0.5879], ["Si", 0.1653, 0.6663, 0.5467], ["Si", 0.3328, 0.0003, 0.5467], ["Si", 0.1657, 0.1665, 0.5468], ["Si", 0.3332, 0.5003, 0.5464], ["Si", 0.4999, 0.8337, 0.546], ["Si", 0.4996, 0.3338, 0.5462], ["Si", 0.6663, 0.6667, 0.5463], ["Si", 0.8333, 0.0003, 0.5463], ["Si", 0.6664, 0.1665, 0.5463], ["Si", 0.8337, 0.5006, 0.5471], ["Si", 0.9992, 0.834, 0.5466], ["Si", 0.9993, 0.3329, 0.5467], ["C", 0.1667, 0.5, 0.5327], ["C", 0.3333, 0.8333, 0.5327], ["C", 0.1667, 1.0, 0.5327], ["C", 0.3333, 0.3333, 0.5327], ["C", 0.5, 0.6667, 0.5327], ["C", 0.5, 0.1667, 0.5327], ["C", 0.6667, 0.5, 0.5327], ["C", 0.8333, 0.8333, 0.5327], ["C", 0.6667, 1.0, 0.5327], ["C", 0.8333, 0.3333, 0.5327], ["C", 0.0, 0.6667, 0.5327], ["C", 0.0, 0.1667, 0.5327], ["Si", 0.1667, 0.5, 0.4911], ["Si", 0.3333, 0.8333, 0.4911], ["Si", 0.1667, 1.0, 0.4911], ["Si", 0.3333, 0.3333, 0.4911], ["Si", 0.5, 0.6667, 0.4911], ["Si", 0.5, 0.1667, 0.4911], ["Si", 0.6667, 0.5, 0.4911], ["Si", 0.8333, 0.8333, 0.4911], ["Si", 0.6667, 1.0, 0.4911], ["Si", 0.8333, 0.3333, 0.4911], ["Si", 0.0, 0.6667, 0.4911], ["Si", 0.0, 0.1667, 0.4911], ["C", 0.1667, 0.6667, 0.4773], ["C", 0.3333, 0.0, 0.4773], ["C", 0.1667, 0.1667, 0.4773], ["C", 0.3333, 0.5, 0.4773], ["C", 0.5, 0.8333, 0.4773], ["C", 0.5, 0.3333, 0.4773], ["C", 0.6667, 0.6667, 0.4773], ["C", 0.8333, 0.0, 0.4773], ["C", 0.6667, 0.1667, 0.4773], ["C", 0.8333, 0.5, 0.4773], ["C", 0.0, 0.8333, 0.4773], ["C", 0.0, 0.3333, 0.4773], ["Si", 0.1667, 0.6667, 0.4358], ["Si", 0.3333, 0.0, 0.4358], ["Si", 0.1667, 0.1667, 0.4358], ["Si", 0.3333, 0.5, 0.4358], ["Si", 0.5, 0.8333, 0.4358], ["Si", 0.5, 0.3333, 0.4358], ["Si", 0.6667, 0.6667, 0.4358], ["Si", 0.8333, 0.0, 0.4358], ["Si", 0.6667, 0.1667, 0.4358], ["Si", 0.8333, 0.5, 0.4358], ["Si", 0.0, 0.8333, 0.4358], ["Si", 0.0, 0.3333, 0.4358], ["C", 1.0, 0.5, 0.4221], ["C", 0.1667, 0.8333, 0.4221], ["C", 0.0, 0.0, 0.4221], ["C", 0.1667, 0.3333, 0.4221], ["C", 0.3333, 0.6667, 0.4221], ["C", 0.3333, 0.1667, 0.4221], ["C", 0.5, 0.5, 0.4221], ["C", 0.6667, 0.8333, 0.4221], ["C", 0.5, 1.0, 0.4221], ["C", 0.6667, 0.3333, 0.4221], ["C", 0.8333, 0.6667, 0.4221], ["C", 0.8333, 0.1667, 0.4221], ["Si", 1.0, 0.5, 0.3805], ["Si", 0.1667, 0.8333, 0.3805], ["Si", 0.0, 0.0, 0.3805], ["Si", 0.1667, 0.3333, 0.3805], ["Si", 0.3333, 0.6667, 0.3805], ["Si", 0.3333, 0.1667, 0.3805], ["Si", 0.5, 0.5, 0.3805], ["Si", 0.6667, 0.8333, 0.3805], ["Si", 0.5, 1.0, 0.3805], ["Si", 0.6667, 0.3333, 0.3805], ["Si", 0.8333, 0.6667, 0.3805], ["Si", 0.8333, 0.1667, 0.3805], ["C", 0.1667, 0.6667, 0.3667], ["C", 0.3333, 0.0, 0.3667], ["C", 0.1667, 0.1667, 0.3667], ["C", 0.3333, 0.5, 0.3667], ["C", 0.5, 0.8333, 0.3667], ["C", 0.5, 0.3333, 0.3667], ["C", 0.6667, 0.6667, 0.3667], ["C", 0.8333, 0.0, 0.3667], ["C", 0.6667, 0.1667, 0.3667], ["C", 0.8333, 0.5, 0.3667], ["C", 0.0, 0.8333, 0.3667], ["C", 0.0, 0.3333, 0.3667], ["H", 0.1667, 0.6667, 0.3432], ["H", 0.3333, 0.0, 0.3432], ["H", 0.1667, 0.1667, 0.3432], ["H", 0.3333, 0.5, 0.3432], ["H", 0.5, 0.8333, 0.3432], ["H", 0.5, 0.3333, 0.3432], ["H", 0.6667, 0.6667, 0.3432], ["H", 0.8333, 0.0, 0.3432], ["H", 0.6667, 0.1667, 0.3432], ["H", 0.8333, 0.5, 0.3432], ["H", 0.0, 0.8333, 0.3432], ["H", 0.0, 0.3333, 0.3432], ["Si", 0.0049, 0.5056, 0.9999], ["Si", 0.1706, 0.8414, 0.9998], ["Si", 0.9959, 0.9987, 0.9996], ["Si", 0.1726, 0.338, 0.9994], ["Si", 0.3376, 0.6726, 0.0009], ["Si", 0.3349, 0.1716, 0.0003], ["Si", 0.5025, 0.5074, 0.9995], ["Si", 0.6687, 0.839, 0.0005], ["Si", 0.5037, 0.0073, 0.9995], ["Si", 0.6697, 0.3391, 0.9999], ["Si", 0.838, 0.6693, 0.9987], ["Si", 0.8402, 0.174, 0.9987], ["C", 0.1698, 0.6722, 0.0134], ["C", 0.3371, 0.0073, 0.0143], ["C", 0.1661, 0.1677, 0.0129], ["C", 0.3369, 0.5047, 0.0142], ["C", 0.5027, 0.8394, 0.0139], ["C", 0.5017, 0.3391, 0.0129], ["C", 0.6704, 0.6705, 0.0129], ["C", 0.8339, 0.0046, 0.0139], ["C", 0.6714, 0.1729, 0.0129], ["C", 0.837, 0.5033, 0.0136], ["C", 0.0009, 0.8351, 0.0136], ["C", 0.0065, 0.3397, 0.0132], ["Si", 0.167, 0.6675, 0.0551], ["Si", 0.3339, 0.0014, 0.0554], ["Si", 0.1663, 0.1664, 0.055], ["Si", 0.3339, 0.5007, 0.0554], ["Si", 0.5005, 0.8346, 0.0553], ["Si", 0.5002, 0.3343, 0.0551], ["Si", 0.6673, 0.6671, 0.0549], ["Si", 0.8333, 0.0009, 0.0552], ["Si", 0.6676, 0.1677, 0.0548], ["Si", 0.8341, 0.5005, 0.0551], ["Si", 0.9999, 0.8334, 0.055], ["Si", 0.0012, 0.3344, 0.0549], ["C", 0.1667, 0.5, 0.069], ["C", 0.3333, 0.8333, 0.069], ["C", 0.1667, 1.0, 0.069], ["C", 0.3333, 0.3333, 0.069], ["C", 0.5, 0.6667, 0.069], ["C", 0.5, 0.1667, 0.069], ["C", 0.6667, 0.5, 0.069], ["C", 0.8333, 0.8333, 0.069], ["C", 0.6667, 1.0, 0.069], ["C", 0.8333, 0.3333, 0.069], ["C", 0.0, 0.6667, 0.069], ["C", 0.0, 0.1667, 0.069], ["Si", 0.1667, 0.5, 0.1106], ["Si", 0.3333, 0.8333, 0.1106], ["Si", 0.1667, 1.0, 0.1106], ["Si", 0.3333, 0.3333, 0.1106], ["Si", 0.5, 0.6667, 0.1106], ["Si", 0.5, 0.1667, 0.1106], ["Si", 0.6667, 0.5, 0.1106], ["Si", 0.8333, 0.8333, 0.1106], ["Si", 0.6667, 1.0, 0.1106], ["Si", 0.8333, 0.3333, 0.1106], ["Si", 0.0, 0.6667, 0.1106], ["Si", 0.0, 0.1667, 0.1106], ["C", 0.1667, 0.6667, 0.1244], ["C", 0.3333, 0.0, 0.1244], ["C", 0.1667, 0.1667, 0.1244], ["C", 0.3333, 0.5, 0.1244], ["C", 0.5, 0.8333, 0.1244], ["C", 0.5, 0.3333, 0.1244], ["C", 0.6667, 0.6667, 0.1244], ["C", 0.8333, 0.0, 0.1244], ["C", 0.6667, 0.1667, 0.1244], ["C", 0.8333, 0.5, 0.1244], ["C", 0.0, 0.8333, 0.1244], ["C", 0.0, 0.3333, 0.1244], ["Si", 0.1667, 0.6667, 0.1659], ["Si", 0.3333, 0.0, 0.1659], ["Si", 0.1667, 0.1667, 0.1659], ["Si", 0.3333, 0.5, 0.1659], ["Si", 0.5, 0.8333, 0.1659], ["Si", 0.5, 0.3333, 0.1659], ["Si", 0.6667, 0.6667, 0.1659], ["Si", 0.8333, 0.0, 0.1659], ["Si", 0.6667, 0.1667, 0.1659], ["Si", 0.8333, 0.5, 0.1659], ["Si", 0.0, 0.8333, 0.1659], ["Si", 0.0, 0.3333, 0.1659], ["C", 1.0, 0.5, 0.1795], ["C", 0.1667, 0.8333, 0.1795], ["C", 0.0, 0.0, 0.1795], ["C", 0.1667, 0.3333, 0.1795], ["C", 0.3333, 0.6667, 0.1795], ["C", 0.3333, 0.1667, 0.1795], ["C", 0.5, 0.5, 0.1795], ["C", 0.6667, 0.8333, 0.1795], ["C", 0.5, 1.0, 0.1795], ["C", 0.6667, 0.3333, 0.1795], ["C", 0.8333, 0.6667, 0.1795], ["C", 0.8333, 0.1667, 0.1795], ["Si", 1.0, 0.5, 0.2211], ["Si", 0.1667, 0.8333, 0.2211], ["Si", 0.0, 0.0, 0.2211], ["Si", 0.1667, 0.3333, 0.2211], ["Si", 0.3333, 0.6667, 0.2211], ["Si", 0.3333, 0.1667, 0.2211], ["Si", 0.5, 0.5, 0.2211], ["Si", 0.6667, 0.8333, 0.2211], ["Si", 0.5, 1.0, 0.2211], ["Si", 0.6667, 0.3333, 0.2211], ["Si", 0.8333, 0.6667, 0.2211], ["Si", 0.8333, 0.1667, 0.2211], ["C", 0.1667, 0.6667, 0.235], ["C", 0.3333, 0.0, 0.235], ["C", 0.1667, 0.1667, 0.235], ["C", 0.3333, 0.5, 0.235], ["C", 0.5, 0.8333, 0.235], ["C", 0.5, 0.3333, 0.235], ["C", 0.6667, 0.6667, 0.235], ["C", 0.8333, 0.0, 0.235], ["C", 0.6667, 0.1667, 0.235], ["C", 0.8333, 0.5, 0.235], ["C", 0.0, 0.8333, 0.235], ["C", 0.0, 0.3333, 0.235], ["H", 0.1667, 0.6667, 0.2585], ["H", 0.3333, 0.0, 0.2585], ["H", 0.1667, 0.1667, 0.2585], ["H", 0.3333, 0.5, 0.2585], ["H", 0.5, 0.8333, 0.2585], ["H", 0.5, 0.3333, 0.2585], ["H", 0.6667, 0.6667, 0.2585], ["H", 0.8333, 0.0, 0.2585], ["H", 0.6667, 0.1667, 0.2585], ["H", 0.8333, 0.5, 0.2585], ["H", 0.0, 0.8333, 0.2585], ["H", 0.0, 0.3333, 0.2585], ["Nb", 0.1882, 0.5693, 0.9316], ["O", 0.5069, 0.5889, 0.858], ["O", 0.6496, 0.3159, 0.6363], ["O", 0.1359, 0.9861, 0.6922], ["Nb", 0.8208, 0.5685, 0.8613], ["O", 0.5097, 0.507, 0.6374], ["O", 0.1803, 0.6875, 0.8045], ["O", 0.9607, 0.2137, 0.8188], ["Nb", 0.149, 0.8847, 0.8907], ["Nb", 0.8458, 0.0403, 0.6713], ["Nb", 0.2931, 0.3099, 0.7501], ["O", 0.319, 0.9911, 0.912], ["O", 0.6169, 0.1562, 0.7363], ["Al", 0.6336, 0.7212, 0.8325], ["Al", 0.2116, 0.5519, 0.7253], ["O", 0.9711, 0.9817, 0.9644], ["O", 0.6079, 0.7999, 0.7403], ["O", 0.0252, 0.7118, 0.8657], ["Nb", 0.4382, 0.325, 0.6696], ["O", 0.1024, 0.6146, 0.741], ["O", 0.315, 0.3106, 0.6962], ["O", 0.6596, 0.8282, 0.9644], ["O", 0.0998, 0.8377, 0.7465], ["O", 0.3732, 0.6176, 0.9151], ["Al", 0.1557, 0.0096, 0.731], ["O", 0.983, 0.8624, 0.911], ["O", 0.1162, 0.0544, 0.8128], ["O", 0.1956, 0.3439, 0.9637], ["O", 0.0839, 0.3855, 0.9159], ["O", 0.1874, 0.8641, 0.9647], ["O", 0.8261, 0.3355, 0.9186], ["O", 0.24, 0.5832, 0.8629], ["Al", 0.9793, 0.6656, 0.7289], ["O", 0.1746, 0.3516, 0.6372], ["O", 0.67, 0.745, 0.9165], ["O", 0.6447, 0.0026, 0.6804], ["O", 0.8142, 0.1485, 0.6379], ["O", 0.3079, 0.9695, 0.7892], ["O", 0.444, 0.9221, 0.7542], ["Al", 0.4547, 0.0961, 0.7615], ["O", 0.8044, 0.3179, 0.6857], ["O", 0.9704, 0.6949, 0.6914], ["Al", 0.8971, 0.3397, 0.8232], ["Al", 0.5995, 0.2536, 0.8211], ["O", 0.166, 0.3758, 0.7345], ["O", 0.35, 0.3637, 0.9076], ["O", 0.423, 0.1767, 0.8334], ["Nb", 0.6624, 0.9906, 0.7429], ["O", 0.7731, 0.545, 0.9031], ["O", 0.1273, 0.6794, 0.9143], ["O", 0.7382, 0.0377, 0.7793], ["Nb", 0.8444, 0.8957, 0.9302], ["O", 0.8704, 0.0639, 0.9131], ["O", 0.8978, 0.2905, 0.7403], ["Al", 0.913, 0.235, 0.9278], ["O", 0.8695, 0.4057, 0.7902], ["O", 0.4957, 0.9939, 0.6372], ["O", 0.8293, 0.0461, 0.716], ["Al", 0.3415, 0.011, 0.9492], ["O", 0.9789, 0.0005, 0.6393], ["Al", 0.1334, 0.2255, 0.819], ["Nb", 0.3319, 0.4781, 0.875], ["O", 0.4964, 0.1988, 0.6858], ["O", 0.561, 0.6693, 0.7981], ["O", 0.7071, 0.9046, 0.8373], ["O", 0.5191, 0.7018, 0.6837], ["O", 0.6741, 0.3593, 0.9635], ["O", 0.6174, 0.5024, 0.6855], ["O", 0.2476, 0.3143, 0.788], ["Nb", 0.2527, 0.0127, 0.8287], ["O", 0.2633, 0.8621, 0.8508], ["O", 0.784, 0.6952, 0.8428], ["O", 0.8269, 0.688, 0.6381], ["O", 0.1978, 0.5419, 0.688], ["O", 0.341, 0.1795, 0.9624], ["O", 0.2287, 0.325, 0.8493], ["Nb", 0.8233, 0.4859, 0.9376], ["O", 0.0082, 0.5138, 0.9629], ["O", 0.0019, 0.2273, 0.6827], ["O", 0.3373, 0.1944, 0.6372], ["O", 0.0048, 0.4795, 0.6386], ["Al", 0.9986, 0.2153, 0.7245], ["O", 0.8101, 0.5217, 0.7391], ["Nb", 0.2451, 0.7711, 0.7691], ["O", 0.0858, 0.1218, 0.7387], ["Al", 0.1456, 0.6582, 0.8459], ["O", 0.3348, 0.6883, 0.6358], ["O", 0.7172, 0.1857, 0.8285], ["O", 0.3336, 0.6509, 0.7554], ["Al", 0.3389, 0.3381, 0.9447], ["O", 0.8406, 0.6561, 0.9628], ["Al", 0.5005, 0.6506, 0.7638], ["Nb", 0.7734, 0.3462, 0.7553], ["O", 0.1655, 0.0284, 0.8671], ["O", 0.3335, 0.1427, 0.7435], ["Al", 0.5192, 0.68, 0.9417], ["O", 0.3403, 0.8466, 0.6917], ["O", 0.8302, 0.8493, 0.6817], ["O", 0.1444, 0.8401, 0.6372], ["O", 0.3478, 0.6716, 0.9648], ["Al", 0.7719, 0.0575, 0.8183], ["Nb", 0.657, 0.6686, 0.6666], ["Nb", 0.0196, 0.8452, 0.6665], ["O", 0.4942, 0.0174, 0.9642], ["Al", 0.093, 0.4144, 0.6625], ["O", 0.8561, 0.1849, 0.9638], ["Nb", 0.652, 0.1922, 0.6677], ["Nb", 0.4452, 0.822, 0.6663], ["O", 0.9628, 0.4918, 0.8447], ["O", 0.5811, 0.2515, 0.7824], ["O", 0.66, 0.8308, 0.6369], ["O", 0.4597, 0.4846, 0.7463], ["O", 0.4897, 0.5085, 0.962], ["O", 0.6829, 0.4089, 0.8417]]}, "structure_after_r2scan": {"lattice_angstrom": [[9.228, 5.328, 0.0], [-9.228, 5.328, 0.0], [0.0, 0.0, 45.548]], "sites_fractional": [["Si", 0.9994, 0.4986, 0.602], ["Si", 0.1629, 0.8307, 0.601], ["Si", 0.9965, 0.9972, 0.6024], ["Si", 0.1607, 0.3343, 0.6036], ["Si", 0.3323, 0.6685, 0.601], ["Si", 0.3328, 0.1681, 0.6023], ["Si", 0.4981, 0.4975, 0.6011], ["Si", 0.6654, 0.8314, 0.6008], ["Si", 0.5, 0.9994, 0.6013], ["Si", 0.6664, 0.3312, 0.6004], ["Si", 0.8305, 0.6652, 0.6014], ["Si", 0.8324, 0.1619, 0.6005], ["C", 0.1653, 0.6661, 0.5875], ["C", 0.3319, 0.9996, 0.5889], ["C", 0.1643, 0.1665, 0.5897], ["C", 0.3313, 0.499, 0.5889], ["C", 0.5001, 0.8337, 0.5874], ["C", 0.4993, 0.3323, 0.5877], ["C", 0.6641, 0.6644, 0.5877], ["C", 0.8324, 0.9968, 0.5874], ["C", 0.6663, 0.1647, 0.5874], ["C", 0.8325, 0.4998, 0.5882], ["C", 0.9974, 0.8323, 0.5879], ["C", 0.9964, 0.331, 0.5875], ["Si", 0.1663, 0.6664, 0.5463], ["Si", 0.333, 0.9999, 0.5467], ["Si", 0.1659, 0.1666, 0.5472], ["Si", 0.3327, 0.4996, 0.5469], ["Si", 0.5001, 0.8335, 0.5462], ["Si", 0.4998, 0.3332, 0.5463], ["Si", 0.6661, 0.6661, 0.5462], ["Si", 0.8335, 0.9994, 0.5462], ["Si", 0.6668, 0.1662, 0.5461], ["Si", 0.8334, 0.5, 0.5465], ["Si", 0.9993, 0.8332, 0.5464], ["Si", 0.9994, 0.3328, 0.5465], ["C", 0.1667, 0.5, 0.5327], ["C", 0.3333, 0.8333, 0.5327], ["C", 0.1667, 1.0, 0.5327], ["C", 0.3333, 0.3333, 0.5327], ["C", 0.5, 0.6667, 0.5327], ["C", 0.5, 0.1667, 0.5327], ["C", 0.6667, 0.5, 0.5327], ["C", 0.8333, 0.8333, 0.5327], ["C", 0.6667, 1.0, 0.5327], ["C", 0.8333, 0.3333, 0.5327], ["C", 0.0, 0.6667, 0.5327], ["C", 0.0, 0.1667, 0.5327], ["Si", 0.1667, 0.5, 0.4911], ["Si", 0.3333, 0.8333, 0.4911], ["Si", 0.1667, 1.0, 0.4911], ["Si", 0.3333, 0.3333, 0.4911], ["Si", 0.5, 0.6667, 0.4911], ["Si", 0.5, 0.1667, 0.4911], ["Si", 0.6667, 0.5, 0.4911], ["Si", 0.8333, 0.8333, 0.4911], ["Si", 0.6667, 1.0, 0.4911], ["Si", 0.8333, 0.3333, 0.4911], ["Si", 0.0, 0.6667, 0.4911], ["Si", 0.0, 0.1667, 0.4911], ["C", 0.1667, 0.6667, 0.4773], ["C", 0.3333, 0.0, 0.4773], ["C", 0.1667, 0.1667, 0.4773], ["C", 0.3333, 0.5, 0.4773], ["C", 0.5, 0.8333, 0.4773], ["C", 0.5, 0.3333, 0.4773], ["C", 0.6667, 0.6667, 0.4773], ["C", 0.8333, 0.0, 0.4773], ["C", 0.6667, 0.1667, 0.4773], ["C", 0.8333, 0.5, 0.4773], ["C", 0.0, 0.8333, 0.4773], ["C", 0.0, 0.3333, 0.4773], ["Si", 0.1667, 0.6667, 0.4358], ["Si", 0.3333, 0.0, 0.4358], ["Si", 0.1667, 0.1667, 0.4358], ["Si", 0.3333, 0.5, 0.4358], ["Si", 0.5, 0.8333, 0.4358], ["Si", 0.5, 0.3333, 0.4358], ["Si", 0.6667, 0.6667, 0.4358], ["Si", 0.8333, 0.0, 0.4358], ["Si", 0.6667, 0.1667, 0.4358], ["Si", 0.8333, 0.5, 0.4358], ["Si", 0.0, 0.8333, 0.4358], ["Si", 0.0, 0.3333, 0.4358], ["C", 1.0, 0.5, 0.4221], ["C", 0.1667, 0.8333, 0.4221], ["C", 0.0, 0.0, 0.4221], ["C", 0.1667, 0.3333, 0.4221], ["C", 0.3333, 0.6667, 0.4221], ["C", 0.3333, 0.1667, 0.4221], ["C", 0.5, 0.5, 0.4221], ["C", 0.6667, 0.8333, 0.4221], ["C", 0.5, 1.0, 0.4221], ["C", 0.6667, 0.3333, 0.4221], ["C", 0.8333, 0.6667, 0.4221], ["C", 0.8333, 0.1667, 0.4221], ["Si", 1.0, 0.5, 0.3805], ["Si", 0.1667, 0.8333, 0.3805], ["Si", 0.0, 0.0, 0.3805], ["Si", 0.1667, 0.3333, 0.3805], ["Si", 0.3333, 0.6667, 0.3805], ["Si", 0.3333, 0.1667, 0.3805], ["Si", 0.5, 0.5, 0.3805], ["Si", 0.6667, 0.8333, 0.3805], ["Si", 0.5, 1.0, 0.3805], ["Si", 0.6667, 0.3333, 0.3805], ["Si", 0.8333, 0.6667, 0.3805], ["Si", 0.8333, 0.1667, 0.3805], ["C", 0.1667, 0.6667, 0.3667], ["C", 0.3333, 0.0, 0.3667], ["C", 0.1667, 0.1667, 0.3667], ["C", 0.3333, 0.5, 0.3667], ["C", 0.5, 0.8333, 0.3667], ["C", 0.5, 0.3333, 0.3667], ["C", 0.6667, 0.6667, 0.3667], ["C", 0.8333, 0.0, 0.3667], ["C", 0.6667, 0.1667, 0.3667], ["C", 0.8333, 0.5, 0.3667], ["C", 0.0, 0.8333, 0.3667], ["C", 0.0, 0.3333, 0.3667], ["H", 0.1667, 0.6667, 0.3432], ["H", 0.3333, 0.0, 0.3432], ["H", 0.1667, 0.1667, 0.3432], ["H", 0.3333, 0.5, 0.3432], ["H", 0.5, 0.8333, 0.3432], ["H", 0.5, 0.3333, 0.3432], ["H", 0.6667, 0.6667, 0.3432], ["H", 0.8333, 0.0, 0.3432], ["H", 0.6667, 0.1667, 0.3432], ["H", 0.8333, 0.5, 0.3432], ["H", 0.0, 0.8333, 0.3432], ["H", 0.0, 0.3333, 0.3432], ["Si", 0.0029, 0.4992, 0.0013], ["Si", 0.1676, 0.8364, 0.0005], ["Si", 0.9927, 0.994, 0.9997], ["Si", 0.1706, 0.3349, 0.0003], ["Si", 0.3348, 0.6682, 0.001], ["Si", 0.3331, 0.166, 0.0005], ["Si", 0.5004, 0.5021, 0.0], ["Si", 0.6662, 0.8341, 0.0008], ["Si", 0.5017, 0.0037, 0.9997], ["Si", 0.6713, 0.3372, 0.9993], ["Si", 0.8371, 0.6649, 0.9987], ["Si", 0.8365, 0.1683, 0.9997], ["C", 0.1681, 0.6683, 0.0137], ["C", 0.3351, 0.0027, 0.0146], ["C", 0.1645, 0.1639, 0.0127], ["C", 0.3355, 0.5016, 0.0146], ["C", 0.5006, 0.8356, 0.0138], ["C", 0.5009, 0.3347, 0.0126], ["C", 0.6691, 0.6663, 0.0129], ["C", 0.8315, 0.0, 0.0142], ["C", 0.6693, 0.1695, 0.013], ["C", 0.8364, 0.5005, 0.0141], ["C", 0.9991, 0.8319, 0.0138], ["C", 0.0039, 0.3337, 0.014], ["Si", 0.1669, 0.667, 0.0553], ["Si", 0.3336, 0.0008, 0.0555], ["Si", 0.1658, 0.1656, 0.0549], ["Si", 0.3337, 0.5003, 0.0555], ["Si", 0.5001, 0.834, 0.0552], ["Si", 0.5002, 0.3335, 0.0549], ["Si", 0.6672, 0.6663, 0.0549], ["Si", 0.8327, 0.9999, 0.0553], ["Si", 0.6671, 0.1672, 0.0548], ["Si", 0.8339, 0.5001, 0.0553], ["Si", 0.9994, 0.8327, 0.0551], ["Si", 0.0008, 0.3332, 0.0553], ["C", 0.1667, 0.5, 0.069], ["C", 0.3333, 0.8333, 0.069], ["C", 0.1667, 1.0, 0.069], ["C", 0.3333, 0.3333, 0.069], ["C", 0.5, 0.6667, 0.069], ["C", 0.5, 0.1667, 0.069], ["C", 0.6667, 0.5, 0.069], ["C", 0.8333, 0.8333, 0.069], ["C", 0.6667, 1.0, 0.069], ["C", 0.8333, 0.3333, 0.069], ["C", 0.0, 0.6667, 0.069], ["C", 0.0, 0.1667, 0.069], ["Si", 0.1667, 0.5, 0.1106], ["Si", 0.3333, 0.8333, 0.1106], ["Si", 0.1667, 1.0, 0.1106], ["Si", 0.3333, 0.3333, 0.1106], ["Si", 0.5, 0.6667, 0.1106], ["Si", 0.5, 0.1667, 0.1106], ["Si", 0.6667, 0.5, 0.1106], ["Si", 0.8333, 0.8333, 0.1106], ["Si", 0.6667, 1.0, 0.1106], ["Si", 0.8333, 0.3333, 0.1106], ["Si", 0.0, 0.6667, 0.1106], ["Si", 0.0, 0.1667, 0.1106], ["C", 0.1667, 0.6667, 0.1244], ["C", 0.3333, 0.0, 0.1244], ["C", 0.1667, 0.1667, 0.1244], ["C", 0.3333, 0.5, 0.1244], ["C", 0.5, 0.8333, 0.1244], ["C", 0.5, 0.3333, 0.1244], ["C", 0.6667, 0.6667, 0.1244], ["C", 0.8333, 0.0, 0.1244], ["C", 0.6667, 0.1667, 0.1244], ["C", 0.8333, 0.5, 0.1244], ["C", 0.0, 0.8333, 0.1244], ["C", 0.0, 0.3333, 0.1244], ["Si", 0.1667, 0.6667, 0.1659], ["Si", 0.3333, 0.0, 0.1659], ["Si", 0.1667, 0.1667, 0.1659], ["Si", 0.3333, 0.5, 0.1659], ["Si", 0.5, 0.8333, 0.1659], ["Si", 0.5, 0.3333, 0.1659], ["Si", 0.6667, 0.6667, 0.1659], ["Si", 0.8333, 0.0, 0.1659], ["Si", 0.6667, 0.1667, 0.1659], ["Si", 0.8333, 0.5, 0.1659], ["Si", 0.0, 0.8333, 0.1659], ["Si", 0.0, 0.3333, 0.1659], ["C", 1.0, 0.5, 0.1795], ["C", 0.1667, 0.8333, 0.1795], ["C", 0.0, 0.0, 0.1795], ["C", 0.1667, 0.3333, 0.1795], ["C", 0.3333, 0.6667, 0.1795], ["C", 0.3333, 0.1667, 0.1795], ["C", 0.5, 0.5, 0.1795], ["C", 0.6667, 0.8333, 0.1795], ["C", 0.5, 1.0, 0.1795], ["C", 0.6667, 0.3333, 0.1795], ["C", 0.8333, 0.6667, 0.1795], ["C", 0.8333, 0.1667, 0.1795], ["Si", 1.0, 0.5, 0.2211], ["Si", 0.1667, 0.8333, 0.2211], ["Si", 0.0, 0.0, 0.2211], ["Si", 0.1667, 0.3333, 0.2211], ["Si", 0.3333, 0.6667, 0.2211], ["Si", 0.3333, 0.1667, 0.2211], ["Si", 0.5, 0.5, 0.2211], ["Si", 0.6667, 0.8333, 0.2211], ["Si", 0.5, 1.0, 0.2211], ["Si", 0.6667, 0.3333, 0.2211], ["Si", 0.8333, 0.6667, 0.2211], ["Si", 0.8333, 0.1667, 0.2211], ["C", 0.1667, 0.6667, 0.235], ["C", 0.3333, 0.0, 0.235], ["C", 0.1667, 0.1667, 0.235], ["C", 0.3333, 0.5, 0.235], ["C", 0.5, 0.8333, 0.235], ["C", 0.5, 0.3333, 0.235], ["C", 0.6667, 0.6667, 0.235], ["C", 0.8333, 0.0, 0.235], ["C", 0.6667, 0.1667, 0.235], ["C", 0.8333, 0.5, 0.235], ["C", 0.0, 0.8333, 0.235], ["C", 0.0, 0.3333, 0.235], ["H", 0.1667, 0.6667, 0.2585], ["H", 0.3333, 0.0, 0.2585], ["H", 0.1667, 0.1667, 0.2585], ["H", 0.3333, 0.5, 0.2585], ["H", 0.5, 0.8333, 0.2585], ["H", 0.5, 0.3333, 0.2585], ["H", 0.6667, 0.6667, 0.2585], ["H", 0.8333, 0.0, 0.2585], ["H", 0.6667, 0.1667, 0.2585], ["H", 0.8333, 0.5, 0.2585], ["H", 0.0, 0.8333, 0.2585], ["H", 0.0, 0.3333, 0.2585], ["Nb", 0.1702, 0.5334, 0.9328], ["O", 0.5086, 0.5644, 0.8611], ["O", 0.6626, 0.3159, 0.6365], ["O", 0.1307, 0.9468, 0.6928], ["Nb", 0.8166, 0.5314, 0.8603], ["O", 0.509, 0.4956, 0.6379], ["O", 0.178, 0.6439, 0.8052], ["O", 0.9675, 0.1783, 0.8205], ["Nb", 0.1293, 0.8497, 0.8921], ["Nb", 0.8518, 0.0118, 0.6699], ["Nb", 0.2966, 0.2656, 0.7497], ["O", 0.3026, 0.9474, 0.9127], ["O", 0.6198, 0.1105, 0.7377], ["Al", 0.6295, 0.6836, 0.8334], ["Al", 0.1995, 0.502, 0.7268], ["O", 0.9618, 0.9717, 0.9645], ["O", 0.6123, 0.7532, 0.744], ["O", 0.0227, 0.6825, 0.8655], ["Nb", 0.4565, 0.306, 0.6704], ["O", 0.0938, 0.5654, 0.744], ["O", 0.3308, 0.2729, 0.6978], ["O", 0.6534, 0.8191, 0.9647], ["O", 0.0997, 0.7917, 0.7465], ["O", 0.3562, 0.5897, 0.9164], ["Al", 0.1553, 0.9644, 0.7315], ["O", 0.9728, 0.8453, 0.9118], ["O", 0.1167, 0.015, 0.8136], ["O", 0.1954, 0.3449, 0.9643], ["O", 0.0685, 0.3512, 0.9174], ["O", 0.1811, 0.8559, 0.9655], ["O", 0.8191, 0.3236, 0.9188], ["O", 0.2275, 0.5446, 0.8654], ["Al", 0.9778, 0.6192, 0.7287], ["O", 0.1466, 0.3444, 0.6385], ["O", 0.6558, 0.7256, 0.9178], ["O", 0.662, 0.0038, 0.6797], ["O", 0.8229, 0.1398, 0.6368], ["O", 0.3063, 0.9252, 0.7895], ["O", 0.4445, 0.8749, 0.7559], ["Al", 0.4569, 0.051, 0.7621], ["O", 0.8648, 0.3168, 0.6793], ["O", 0.9711, 0.6569, 0.6913], ["Al", 0.9013, 0.3027, 0.8243], ["Al", 0.6015, 0.2101, 0.8222], ["O", 0.1678, 0.3284, 0.7336], ["O", 0.3425, 0.3393, 0.9086], ["O", 0.4249, 0.1308, 0.8346], ["Nb", 0.6641, 0.9433, 0.7447], ["O", 0.7722, 0.533, 0.9017], ["O", 0.0742, 0.6238, 0.9175], ["O", 0.7467, 0.0026, 0.7805], ["Nb", 0.83, 0.876, 0.9314], ["O", 0.8465, 0.0394, 0.9141], ["O", 0.9028, 0.2514, 0.7394], ["Al", 0.8904, 0.2108, 0.9284], ["O", 0.8729, 0.362, 0.7907], ["O", 0.511, 0.0023, 0.6376], ["O", 0.8217, 0.9984, 0.7174], ["Al", 0.3342, 0.9974, 0.9491], ["O", 0.978, 0.9816, 0.639], ["Al", 0.1396, 0.1884, 0.8192], ["Nb", 0.3286, 0.4471, 0.8754], ["O", 0.5405, 0.2004, 0.6867], ["O", 0.5405, 0.6226, 0.8008], ["O", 0.7107, 0.8673, 0.8382], ["O", 0.5264, 0.7016, 0.684], ["O", 0.6875, 0.3625, 0.9635], ["O", 0.6204, 0.4932, 0.6865], ["O", 0.2493, 0.2704, 0.7876], ["Nb", 0.2532, 0.9704, 0.829], ["O", 0.2642, 0.8222, 0.8503], ["O", 0.7791, 0.6513, 0.8395], ["O", 0.8246, 0.6721, 0.6378], ["O", 0.175, 0.5113, 0.6903], ["O", 0.3356, 0.1692, 0.9625], ["O", 0.2378, 0.2961, 0.8488], ["Nb", 0.8384, 0.4886, 0.9363], ["O", 0.0078, 0.4955, 0.9649], ["O", 0.0072, 0.1697, 0.6845], ["O", 0.3452, 0.1842, 0.6382], ["O", 0.0046, 0.4992, 0.637], ["Al", 0.9968, 0.1641, 0.7253], ["O", 0.8081, 0.4726, 0.7385], ["Nb", 0.2428, 0.7271, 0.7698], ["O", 0.0844, 0.0739, 0.7406], ["Al", 0.142, 0.6239, 0.8465], ["O", 0.3392, 0.6899, 0.6367], ["O", 0.7231, 0.1478, 0.8301], ["O", 0.3278, 0.6029, 0.7556], ["Al", 0.3358, 0.3289, 0.946], ["O", 0.8425, 0.652, 0.9626], ["Al", 0.4928, 0.6032, 0.7655], ["Nb", 0.7758, 0.3005, 0.7558], ["O", 0.1642, 0.9934, 0.8671], ["O", 0.3345, 0.0963, 0.7438], ["Al", 0.5057, 0.667, 0.9429], ["O", 0.3525, 0.8414, 0.692], ["O", 0.8317, 0.8205, 0.6817], ["O", 0.1463, 0.8265, 0.6371], ["O", 0.3412, 0.6619, 0.9647], ["Al", 0.7798, 0.0217, 0.8195], ["Nb", 0.652, 0.6524, 0.6659], ["Nb", 0.0145, 0.8085, 0.6668], ["O", 0.4889, 0.0106, 0.9644], ["Al", 0.0621, 0.4139, 0.6624], ["O", 0.8483, 0.1732, 0.9648], ["Nb", 0.6885, 0.1939, 0.6652], ["Nb", 0.4591, 0.8265, 0.6656], ["O", 0.9594, 0.4573, 0.8452], ["O", 0.5831, 0.2046, 0.7836], ["O", 0.6652, 0.8256, 0.6371], ["O", 0.4633, 0.4412, 0.7482], ["O", 0.4846, 0.4993, 0.9627], ["O", 0.6769, 0.3641, 0.8434]]}, "definitions": "The barrier for holes is the channel's valence edge less the insulator's, and that for electrons is the insulator's conduction edge less the channel's. By our own rule, the glass's valence edge passes over one filled level for every 20 anions, which in oxides usually puts it 0.2 to 0.7 eV under the highest, and with nitrogen can put it further. Its conduction edge passes over up to as many empty levels that are spread over fewer than ten atoms.", "run_times": ["r²SCAN and HSE06 on the channel's crystal (8 atoms): 8 s on 16 vCPUs (Intel Xeon).", "melt, quench and vibrations of the glass with PET-MAD, 6 runs (108 atoms): 1,263 to 2,820 s each on 4 vCPUs (AMD EPYC, Intel Xeon).", "r²SCAN relaxation of the glass in the DFT code, 6 runs (108 atoms): 169 to 514 s each on 16 vCPUs (AMD EPYC, Intel Xeon).", "levels of the glass in the DFT code, once with HSE06 and twice with dielectric-dependent PBE0, 6 runs (108 atoms): 266 to 486 s each on 16 vCPUs (AMD EPYC, Intel Xeon).", "melt and quench of the insulator on the channel with PET-MAD, 10 runs (282 atoms): 1,141 to 1,993 s each on 16 vCPUs (AMD EPYC).", "r²SCAN relaxation of the stack in the DFT code, 10 runs (378 atoms): 244 to 596 s each on 16 vCPUs (AMD EPYC, Intel Xeon)."]}